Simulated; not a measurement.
{"formula": "Ag3F4", "space_group": "I-42d", "property": "electric field gradients and quadrupole couplings", "method": {"name": "r²SCAN", "program": "dft", "known_error": "In our tests on 74 crystals, none a known magnet or with a U, 83 quadrupole couplings lay typically 10% from the measured ones, but small ones can be far off, and in four salts with nearly degenerate d orbitals Fe's Mössbauer splittings were mostly 1.6 to 3 times too large."}, "notes": ["The gradients are for atoms at rest. Vzz is the tensor's principal value of largest size. A site's number counts its element's sites in the structure's order.", "The gradients are those of the magnetic state, whose order, uneven filling of the orbitals or slight distortion can give a site a gradient or an asymmetry that the structure's symmetry forbids. Where it makes a site's atoms differ, the largest is given.", "The remaining notes are on the crystal's structure and ground state.", "r²SCAN can choose the wrong magnetic order, or give one to a crystal that really has none."], "caution": "Some of these results are doubtful; see the notes after them.", "values": {"sites": {"Ag1": {"Vzz_1e21_V_per_m2": -11.5, "asymmetry": 0.0, "Vzz_axis": "along c"}, "Ag2": {"Vzz_1e21_V_per_m2": -5.09, "asymmetry": 0.98}, "F": {"Vzz_1e21_V_per_m2": 7.96, "asymmetry": 0.5}}}, "structure": {"cell": {"a": 6.901, "c": 7.927}, "sites": [["Ag", "4a", 0, 0, 0], ["Ag", "8d", 0.4206, 0.25, 0.125], ["F", "16e", 0.0574, 0.1974, 0.2948]], "relaxed_in": "r²SCAN", "starting_structure": "a guess, made by putting other elements into another crystal's structure, and relaxing or resizing it with learned potentials"}, "ground_state": {"method": "r²SCAN", "program": "dft", "energy_above_hull_meV_per_atom": 0, "magnetic_order": "ferromagnetic"}, "notes_on_the_results": {"notes": ["By Löwdin's projections, Ag1's d orbitals hold 9.48 electrons, and dxy + dx²−y² − (dxz + dyz)/2 − dz² is −0.46, with z along the axis of Vzz; Ag2's d orbitals hold 9.89 electrons, and dxy + dx²−y² − (dxz + dyz)/2 − dz² is +0.03, with z along the axis of Vzz. These counts move charge from anions to cations, so they compare only between sites with like neighbours, and to about 0.03 electron. A positive imbalance makes Vzz more positive, but uneven p orbitals, which aren't counted, often outweigh it.", "Where the asymmetry is near 1, Vzz's sign and axis say little.", "The remaining notes are on the crystal's structure and ground state.", "Learned potentials relaxed some other structures of this formula and put them higher, and DFT didn't calculate them, so one may still be lower.", "Without a U, the gap in r²SCAN of a compound with moments on an open d shell can be several times too narrow."]}, "run_times": {"this_property": ["r²SCAN single point with electric field gradients (14 atoms, 256 k-points, spin-polarised): 65 s on 4 vCPUs (AMD EPYC).", "r²SCAN single point (14 atoms, 256 k-points, spin-polarised): 75 s on 4 vCPUs (AMD EPYC).", "Together these used 9.3 vCPU-minutes."]}}